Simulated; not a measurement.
{"formula": "Na3(CO3)Cl", "space_group": "R-3c", "property": "refractive index and optical absorption", "method": {"name": "r²SCAN by independent particles, moved to HSE06's gap, without excitons, local fields, phonons or spin–orbit coupling", "program": "dft", "known_error": "In our tests on 54 crystals with direct gaps over 1.2 eV, it missed the refractive index measured below the gap by 3% on average, while Abbe numbers were about a quarter too high, and absorption near the edge was often only half the measured."}, "notes": ["The onsets share the error of HSE06's gap. In our tests on 19 crystals other than halides to which it gave over 6 eV, HSE06 missed the measured gap, mostly an edge of absorption, by 0.65 eV on average, and was usually too narrow.", "The remaining notes are on the crystal's structure and ground state.", "The gap in r²SCAN is typically 20 to 30% too narrow, by our tests."], "structure": {"cell": {"a": 7.81, "c": 12.861}, "sites": [["Na", "18e", 0.3492, 0, 0.25], ["C", "6a", 0, 0, 0.25], ["O", "18e", 0.8344, 0, 0.25], ["Cl", "6b", 0, 0, 0]], "relaxed_in": "r²SCAN", "starting_structure": "a calculated one, made by putting other elements into a structure from the Materials Project or the Crystallography Open Database and relaxing it with the learned potential PET-OMat"}, "values": {"refractive_index_at_long_wavelengths": 1.53, "electronic_permittivity": 2.35, "refractive_index_at_589_nm": 1.55, "refractive_index_at_589_nm_by_polarisation": {"across c": 1.58, "along c": 1.48}, "birefringence_at_long_wavelengths": 0.09, "birefringence_at_589_nm": 0.095, "abbe_number": 60, "onset_of_direct_absorption_at_1_per_μm_eV": 7.23, "onset_above_band_gap_eV": 1.17, "onset_of_direct_absorption_at_10_per_μm_eV": 8.06, "direct_absorption_at_589_nm_per_μm": 0, "efficiency_of_an_ideal_solar_cell_0.5_μm_thick_by_direct_absorption_percent": 0.0}, "ground_state": {"method": "r²SCAN", "program": "dft", "energy_above_hull_meV_per_atom": 17, "magnetic_order": "none"}, "notes_on_the_results": {"notes": ["Every transition is moved up by 1.12 eV, which makes the least direct gap 6.07 eV, as in HSE06. That is also its band gap.", "The transition across r²SCAN's least direct gap, at Γ, is weak: its Kane energy 2|p|²/m is 0.02 eV, as a mean over polarisations (0.00 across c and 0.07 along c). The first transition at that point whose mean Kane energy is 1 eV or more lies 1.48 eV higher.", "Direct absorption that is under 1 per μm, but can still matter in a thick piece, begins at the least direct gap of 6.07 eV.", "Some polarisation reaches 1 per μm at 7.14 eV, and at 7.63 eV all of them do, a spread of 0.48 eV. By axis, it is first reached at 7.14 eV across c and 7.63 eV along c.", "Up to 13 eV, the mean ε₂, smoothed by 0.1 eV, has peaks of 4.2 at 8.8 eV, 2.2 at 10.4 eV and 2.4 at 11.6 eV."]}, "run_times": {"this_property": ["HSE06 single point with band energies (16 atoms, 3×3×3 k-mesh, bands at 3 k-points): 11 s on 16 vCPUs (AMD EPYC).", "r²SCAN single point with independent-particle optics (16 atoms, 80 k-points, 105 bands, k·p interpolation between the k-points): 32 s on 4 vCPUs (Intel Xeon).", "r²SCAN single point with independent-particle optics (16 atoms, 80 k-points, 1 k-point for the optics, 31 empty bands): 11 s on 4 vCPUs (Intel Xeon).", "Together these used 5.8 vCPU-minutes."]}}